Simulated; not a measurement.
{"formula": "Y8PTe4S3", "space_group": "R-3m", "property": "Bader charges", "method": {"name": "r²SCAN+rVV10, with Bader's analysis of the density", "program": "our DFT code", "known_error": "In our tests on over 100 crystals, our DFT code's and VASP's mean charges of an element differed by 0.01 e in the median, and by about 0.3 e at most, in perchlorates, where our DFT code's match a calculation with all the electrons."}, "notes": ["A Bader charge is not an oxidation state: in a salt it's usually smaller, and in an alloy it also counts how the atoms share the space.", "Our own script averages the atoms' charges, and gives any maximum of the density on a bond between two like atoms of a non-metal or metalloid to those atoms.", "Electrons between the atoms, as in an electride, count as an atom's unless the density has a maximum there.", "The values leave out spin–orbit coupling."], "structure": {"cell": {"a": 8.146, "c": 20.88}, "sites": [["Y", "6c", 0, 0, 0.2652], ["Y", "18h", 0.1654, 0.8346, 0.0684], ["P", "3a", 0, 0, 0], ["Te", "3b", 0, 0, 0.5], ["Te", "9d", 0.5, 0, 0.5], ["S", "9e", 0.5, 0, 0]], "relaxed_in": "r²SCAN+rVV10", "starting_structure": "a calculated one from the Alexandria database"}, "values": {"mean_charges_e": {"Y": 1.68, "P": -2.25, "Te": -1.43, "S": -1.82}, "mean_basin_volumes_Å3": {"Y": 16.2, "P": 30.8, "Te": 38.9, "S": 27.9}}, "ground_state": {"method": "r²SCAN+rVV10", "program": "our DFT code", "energy_above_hull_meV_per_atom": 23, "magnetic_order": "none"}, "run_times": {"this_property": ["Our DFT code, r²SCAN+rVV10 single point with Bader charges (16 atoms, 8×8×8 k-mesh): 30 s on 16 vCPUs (AMD EPYC)."]}}